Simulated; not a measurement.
{"formula": "BiGa3(BO3)4", "space_group": "R32", "property": "Seebeck coefficient against doping and temperature", "of": {"carriers": "electrons"}, "method": {"name": "Boltzmann equation at a constant relaxation time, on HSE06's bands with spin–orbit coupling, as our own script fitted them to its levels and r²SCAN's", "program": "The DFT code and BoltzTraP2 26.3.1", "known_error": "In our only tests with gaps over 1 eV in r²SCAN, on three oxides and TiCoSb, whose gaps reach 2.2 eV, it fell short of all 14 measured coefficients, typically by a third."}, "notes": ["BoltzTraP2 interpolated the bands from 143 k-points that symmetry leaves distinct, and misses further points near the edges by about 2 meV.", "Each mass is that of one parabolic band with as many electrons and the same conductivity or Seebeck coefficient.", "The values without an axis are for grains of all orientations side by side.", "While one sign of carrier conducts, the coefficient depends on how the relaxation time changes with energy, and not on its length. The second set of values has scattering in proportion to the density of states, which in doped crystals missed measurements by more, nearly always falling short, and sometimes had the wrong sign.", "The highest power factor is sought among the dopings of 10¹⁷ to 10²¹ per cm³ that give the coefficient the carriers' own sign, and leave the Fermi level within 0.5 eV of the gap.", "Doping only moves the Fermi level in the static crystal's bands, which is crude at 10²¹ per cm³. Phonon drag and polarons are left out, and whether the crystal can be so doped or so heated isn't calculated.", "The remaining notes are on the crystal's structure and ground state.", "With spin–orbit coupling a gap in r²SCAN is usually too narrow, so it needn't be nearer the real one than the gap without."], "structure": {"cell": {"a": 9.512, "c": 7.479}, "sites": [["Bi", "3a", 0, 0, 0], ["Ga", "9d", 0.5529, 0, 0], ["B", "3b", 0, 0, 0.5], ["B", "9e", 0.4455, 0, 0.5], ["O", "9e", 0.5905, 0, 0.5], ["O", "9e", 0.8545, 0, 0.5], ["O", "18f", 0.0285, 0.2165, 0.1867]], "relaxed_in": "r²SCAN", "starting_structure": "a calculated one from the Alexandria database"}, "values": {"net_doping_per_cm3": [1e+18, 1e+19, 1e+20, 1e+21], "seebeck_coefficient_microvolt_per_K": {"300 K": [-716, -518, -320, -126], "600 K": [-766, -568, -369, -169], "900 K": [-789, -590, -392, -190]}, "seebeck_coefficient_with_scattering_by_density_of_states_microvolt_per_K": {"300 K": [-676, -479, -287, -123], "600 K": [-764, -566, -369, -177], "900 K": [-807, -609, -411, -216]}, "seebeck_coefficient_by_axis_microvolt_per_K": {"a": {"300 K": [-720, -521, -323, -128], "600 K": [-767, -569, -370, -170], "900 K": [-790, -591, -392, -191]}, "c": {"300 K": [-710, -511, -313, -121], "600 K": [-764, -566, -367, -168], "900 K": [-787, -588, -389, -188]}}, "conductivity_over_relaxation_time_1e18_per_ohm_m_s": {"300 K": [0.0082, 0.082, 0.81, 7.2], "600 K": [0.0066, 0.066, 0.65, 6.0], "900 K": [0.0056, 0.056, 0.55, 5.2]}, "conductivity_over_relaxation_time_by_axis_1e18_per_ohm_m_s": {"a": {"300 K": [0.0081, 0.08, 0.8, 7.2], "600 K": [0.0066, 0.066, 0.65, 6.0], "900 K": [0.0056, 0.056, 0.56, 5.2]}, "c": {"300 K": [0.0085, 0.085, 0.84, 7.1], "600 K": [0.0066, 0.066, 0.65, 6.0], "900 K": [0.0055, 0.055, 0.55, 5.1]}}, "fermi_level_above_the_conduction_band_bottom_eV": {"300 K": [-0.15, -0.09, -0.03, 0.05], "600 K": [-0.36, -0.24, -0.12, 0.02], "900 K": [-0.58, -0.4, -0.22, -0.02]}, "conductivity_mass_in_electron_masses": {"300 K": [3.4, 3.4, 3.5, 3.9], "600 K": [4.3, 4.3, 4.3, 4.7], "900 K": [5.0, 5.1, 5.1, 5.4]}, "seebeck_mass_in_electron_masses": {"300 K": [5.6, 5.6, 5.5, 4.8], "600 K": [4.1, 4.1, 4.1, 3.6], "900 K": [3.3, 3.3, 3.2, 2.9]}, "highest_power_factor_over_relaxation_time_1e10_W_per_m_K2_s": {"300 K": 13, "600 K": 17, "900 K": 19}, "doping_at_that_power_factor_per_cm3": {"300 K": 5e+20, "600 K": 8e+20, "900 K": 1e+21}, "seebeck_coefficient_at_that_power_factor_microvolt_per_K": {"300 K": -180, "600 K": -189, "900 K": -194}, "gap_of_these_bands_eV": 4.37}, "ground_state": {"method": "r²SCAN", "program": "dft", "energy_above_hull_meV_per_atom": 8, "magnetic_order": "none"}, "notes_on_the_results": {"notes": ["The bands are r²SCAN's, corrected by a fit to HSE06's own levels at 36 k-points. Near the edges the fit misses a point that is left out of it by about 5 meV, on average.", "The bands have a gap of 4.37 eV, against a gap of 3.55 eV in r²SCAN with spin–orbit coupling.", "Within 0.3 eV of their bottom, the conduction bands have minima at a point near k = (0.01, 0, 0.72) (2 valleys, in one spin–orbit branch). Here k is in the reciprocal axes of the conventional cell. Valleys with a barrier of under 15 meV between them count as one. Where the coupling parts the spins, a valley that is named for a point may lie beside it.", "The remaining notes are on the crystal's structure and ground state.", "Without spin–orbit coupling, a wide gap in r²SCAN of an oxide of Bi is typically within about 10% of the measured edge of absorption."]}, "run_times": {"this_property": ["r²SCAN+SOC single point with band energies, 4 runs (20 atoms, 54 k-points): from 9 s (bands at 6 k-points) to 34 s (bands at 71 k-points) on 16 vCPUs (AMD EPYC), summing to 95 s.", "Gaussian-process model of a hybrid's correction to the bands, 3 runs: 2 s each on 4 vCPUs, summing to 6 s.", "HSE06+SOC single point with band energies, 3 runs (20 atoms, 3×3×3 k-mesh, light settings): from 2.3 min (bands at 9 k-points) to 4.0 min (bands at 12 k-points) on 16 vCPUs (AMD EPYC), summing to 9.4 min.", "BoltzTraP2, band interpolation and Boltzmann transport (20 atoms, 10 bands, 143 irreducible k-points): 4 s on 4 vCPUs (AMD EPYC).", "BoltzTraP2, band interpolation and search for valleys (20 atoms, 10 bands, 143 irreducible k-points): 2 s on 4 vCPUs (Intel Xeon).", "Together these used 2.9 vCPU-hours."]}}